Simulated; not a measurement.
{"formula": "KNaPbS2", "space_group": "C2/m", "property": "relaxed structure and formation energy", "method": {"name": "r²SCAN+rVV10", "program": "dft", "known_error": "On layered crystals in our tests, it missed measured formation enthalpies by 0.08 eV per atom and volumes by 1.9% on average. Its competing phases and elements may have used any of our builds. Put on one zero, their energies agreed within 0.13 meV per atom in nine of ten, but about one magnetic run in fifty ended in another state."}, "notes": ["A learned potential took the relaxation's first steps, and DFT finished it. No distortion of lower symmetry was looked for, except any that an order of spins or orbitals brings, so the crystal may be unstable against one.", "The values with spin–orbit coupling rest on a further run, with no atom moved. All the others leave it out. In our tests on four compounds of Pb, formation energies lay 0.12 eV per atom below measured enthalpies on average without the coupling, and 0.03 below with it.", "The hull is built from a list of measured and predicted phases of these elements, in the same method. Most of those were relaxed by a learned potential and then loosely by DFT, which in a few left the potential's cell as it was.", "Without spin–orbit coupling, which lowers free atoms of Tl, Pb, Bi and Po, the cohesive energy is too high.", "A label such as S1 counts that element's sites, in the structure's order.", "The formation energy is relative to bcc K, bcc Na, fcc Pb and orthorhombic S₈.", "Our list of phases has no other structure of this formula, so none was compared.", "Without spin–orbit coupling, the gap in r²SCAN+rVV10 of a compound of Pb, Bi or Po can be far wider than the real one, as it is in PbTe and Bi₂Te₃.", "With spin–orbit coupling a gap in r²SCAN+rVV10 is usually too narrow, so it needn't be nearer the real one than the gap without."], "values": {"formation_energy_eV_per_atom": -0.966, "energy_above_hull_meV_per_atom": 110, "cohesive_energy_eV_per_atom": 3.23, "band_gap_eV": 1.92, "gap_is_direct": false, "least_direct_gap_eV": 2.08, "density_g_per_cm3": 3.69, "volume_Å3_per_atom": 29.97, "magnetic_order": "none", "formation_energy_with_spin_orbit_eV_per_atom": -0.928, "band_gap_with_spin_orbit_eV": 1.75, "least_direct_gap_with_spin_orbit_eV": 1.91, "dimensions_of_bonding": 2, "is_polar": false, "nearest_neighbours_Å": {"Na–S": 2.6, "Pb–S": 2.72, "K–S": 3.04}, "neighbours": {"K": "5 S (1 at 3.04, 2 at 3.41 and 2 at 3.42 Å) and 1 Na at 3.39 Å", "Na": "4 S (1 at 2.60, 2 at 2.63 and 1 at 2.76 Å) [NaS₄ tetrahedron, angles 104 to 116°]", "Pb": "4 S (1 at 2.72, 2 at 2.84 and 1 at 3.17 Å) [PbS₄, with angles of 83, 96, 103 and 128°]", "S1": "1 Na at 2.60 Å, 2 Pb at 2.84 Å and 3 K (1 at 3.04 and 2 at 3.42 Å)", "S2": "3 Na (2 at 2.63 and 1 at 2.76 Å), 2 Pb at 2.72 and 3.17 Å and 2 K at 3.41 Å"}, "shortest_distances_of_other_pairs_Å": {"Na–Na": 3.08, "Na–Pb": 3.45}, "lowest_mixture_of_other_formulas": [{"formula": "K2Pb2S3", "space_group": "Fdd2", "share_of_atoms": 0.7, "formation_energy_eV_per_atom": -0.993, "structure_is_from": "our own calculations"}, {"formula": "Na2S", "space_group": "Fm-3m", "share_of_atoms": 0.3, "formation_energy_eV_per_atom": -1.271, "structure_is_from": "the Materials Project"}], "energy_above_that_mixture_meV_per_atom": 110}, "structure": {"cell": {"a": 15.203, "b": 4.464, "c": 8.833, "beta": 89.27}, "sites": [["K", "4i", 0.1887, 0, 0.1839], ["Na", "4i", 0.1919, 0, 0.5673], ["Pb", "4i", 0.4524, 0, 0.2647], ["S", "4i", 0.1415, 0, 0.8499], ["S", "4i", 0.3728, 0, 0.5425]], "relaxed_in": "r²SCAN+rVV10", "before_relaxation": {"source": "a calculated one from the Alexandria database", "space_group": "C2/m", "cell": {"a": 15.659, "b": 4.595, "c": 9.127, "beta": 94.4}, "sites": [["K", "4i", 0.1874, 0, 0.1694], ["Na", "4i", 0.1918, 0, 0.5577], ["Pb", "4i", 0.4426, 0, 0.2888], ["S", "4i", 0.1478, 0, 0.8328], ["S", "4i", 0.3715, 0, 0.5581]]}}, "notes_on_the_results": {"notes": ["Through its 4 S, Na shares edges with 2 Na and 2 Pb, and corners with 2 Na (Na–S–Na 116°) and 4 Pb. Through its 4 S, Pb shares edges with 2 Na and 1 Pb, and corners with 4 Na and 2 Pb (Pb–S–Pb 103°). That count leaves out K.", "The strongest bonds, judged by their lengths, form layers, and the shortest contact between those is Pb–S at 3.17 Å.", "No moments survive from a start with parallel spins.", "The band gap is indirect, from Γ to the zone-boundary point k = (1, 0, 0). The least direct gap lies at the zone-boundary point k = (1, 0, 0). Here k is in the reciprocal axes of the conventional cell."]}, "run_times": {"relaxation_and_ground_state": ["The learned potential PET-MAD, first guess at the structure, which DFT may not use (10 atoms): 11 s on 4 vCPUs (Intel Xeon).", "r²SCAN+rVV10 single point, 2 runs (10 atoms): 7 s (24 k-points) and 29 s (30 k-points, spin-polarised) on 4 vCPUs (Intel Xeon).", "r²SCAN+rVV10 relaxation, 2 runs (10 atoms): 10 s (30 k-points, 10 steps) and 10 s (144 k-points, 2 steps) on 16 vCPUs (Intel Xeon).", "r²SCAN+rVV10 single point with band energies (10 atoms, 30 k-points, bands at 78 k-points): 4 s on 16 vCPUs (AMD EPYC).", "r²SCAN+rVV10 single point with band energies, 2 runs (10 atoms, 30 k-points, bands at 22 k-points): 8 to 11 s each on 4 vCPUs (Intel Xeon).", "r²SCAN+rVV10+SOC single point with band energies, 2 runs (10 atoms, 24 k-points): 8 s (bands at 12 k-points) and 15 s (with a search for the band edges over many further k-points) on 16 vCPUs (Intel Xeon).", "Together these used 17 vCPU-minutes."]}}